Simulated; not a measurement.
{"formula": "SrGeO3", "space_group": "C2/c", "property": "core-level shift in X-ray photoemission", "of": {"line": "Sr 3d", "reference": "strontium, in space group 225"}, "method": {"name": "r²SCAN without spin–orbit coupling, with a core electron taken out of one atom in a supercell of 90 atoms, and the valence electrons relaxed (ΔSCF). Our own script subtracts the reference crystal's result", "program": "VASP 6.6.1, with our DFT code and pydefect 0.10.1 for a charged supercell's images", "known_error": "In our tests on 16 lines of oxides with a gap, 11 shifts were 0.4 to 1.5 eV above the measured ones, by 1.1 on average, and the others, which were Ti's and those of the narrow-gap Bi₂O₂Se, were up to 0.8 below them."}, "notes": ["The hole leaves the supercell charged. The screening part includes a correction of +0.64 eV for its periodic images, with the electrons' permittivity of 2.8 to 3.0 that our DFT code gives in r²SCAN.", "Counted from the valence band's top, as the known error's measurements of such crystals are too, a shift tells as much of that top as of the atom's charge. Counted from the Fermi level, as most spectra are, the line would lie higher by up to that top's real distance from the conduction band. The top is r²SCAN's, whose error differs between kinds of state, so a small shift between two crystals with unlike tops may be the functional's.", "The sites of Sr are numbered as the structure lists them, and a value without a site is the mean over its atoms.", "A positive shift is a higher binding energy than the reference's. The initial-state part is from the level's depth in the ground state, and the screening part is positive where the hole is screened less well than in the reference. Satellites, vibrations and surfaces are left out.", "The level's depth is from the crystal's own cell, and the screening part from two runs of the supercell with the same settings, with the hole and without. There the hole's atom is a species of its own, and the others may have softer PAW files.", "The reference was calculated at its measured structure.", "The remaining notes are on the crystal's structure and ground state.", "The gap in r²SCAN is typically 20 to 30% too narrow, by our tests."], "values": {"binding_energy_from_the_valence_band_top_eV": 130.95, "binding_energy_shift_eV": -3.25, "initial_state_part_eV": -5.39, "screening_part_eV": 2.14, "binding_energy_from_the_valence_band_top_by_site_eV": {"Sr1": 131.01, "Sr2": 130.92}, "binding_energy_shift_by_site_eV": {"Sr1": -3.19, "Sr2": -3.28}, "initial_state_part_by_site_eV": {"Sr1": -5.33, "Sr2": -5.42}, "screening_part_by_site_eV": {"Sr1": 2.14, "Sr2": 2.13}, "counted_from": "the valence band's top", "reference_counted_from": "the Fermi level"}, "structure": {"cell": {"a": 12.562, "b": 7.273, "c": 11.265, "beta": 111.34}, "sites": [["Sr", "4c", 0.25, 0.25, 0], ["Sr", "8f", 0.0858, 0.2437, 0.4993], ["Ge", "4e", 0, 0.8433, 0.25], ["Ge", "8f", 0.1295, 0.4525, 0.2463], ["O", "4e", 0, 0.3504, 0.25], ["O", "8f", 0.0506, 0.0612, 0.899], ["O", "8f", 0.1161, 0.3011, 0.7486], ["O", "8f", 0.1251, 0.4066, 0.0951], ["O", "8f", 0.2276, 0.4038, 0.3944]], "relaxed_in": "r²SCAN", "starting_structure": "a measured one from the Crystallography Open Database"}, "ground_state": {"method": "r²SCAN", "program": "our DFT code", "energy_above_hull_meV_per_atom": 0, "magnetic_order": "none"}, "run_times": {"this_property": ["Our DFT code, r²SCAN DFPT permittivity and Born charges with their ground state (30 atoms, 24 k-points, 96-point k-mesh for the field's response in a reduced basis): 8.4 min on 16 vCPUs (AMD EPYC).", "pydefect, image-charge correction: 2 s on 4 vCPUs (Intel Xeon).", "Its runs, timed or not, include those on its reference."]}}